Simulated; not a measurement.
{"formula": "Gd2OS2", "space_group": "P2_1/c", "property": "electronic permittivity and Born charges", "method": {"name": "HSE06 perturbation theory, with the ions held, on the structure from r²SCAN, in its magnetic order", "program": "dft", "known_error": "In our tests of HSE06 on 15 magnetic insulators, beside four in which it gave no value or didn't finish, the electronic permittivity was typically 6% from the measured one, and no crystal's mean error was much over 10%, except in two compounds of Eu, whose values were 20 and 51% too high."}, "notes": ["The indices and the reflectance, at normal incidence, hold well below the gap and above the vibrations, and the polarisability is by Clausius and Mossotti's relation. A single permittivity is a mean over directions, and the single index and the reflectance follow from the mean electronic permittivity. The principal indices are listed lowest first, and the birefringence is their spread.", "Tensors have x along a and y in the plane of a and b, and a Born tensor is that of the atom at its site's listed position, with a row for each direction of the field. An element's sites are numbered in the structure's order.", "The structure's stability wasn't tested in HSE06.", "The remaining notes are on the crystal's structure and ground state.", "The gap in r²SCAN is typically 20 to 30% too narrow, by our tests.", "r²SCAN can choose the wrong magnetic order, or give one to a crystal that really has none."], "caution": "Some of these results are doubtful; see the notes after them.", "structure": {"cell": {"a": 8.356, "b": 6.999, "c": 6.928, "beta": 99.21}, "sites": [["Gd", "4e", 0.0777, 0.1406, 0.3178], ["Gd", "4e", 0.3619, 0.5545, 0.2492], ["O", "4e", 0.117, 0.0871, 0.6492], ["S", "4e", 0.1784, 0.6384, 0.5704], ["S", "4e", 0.4227, 0.2237, 0.47]], "relaxed_in": "r²SCAN", "starting_structure": "a measured one from the Crystallography Open Database"}, "values": {"electronic_permittivity": 5.65, "refractive_index": 2.38, "principal_refractive_indices": [2.332, 2.391, 2.41], "birefringence": 0.078, "reflectance_below_the_gap": 0.166, "electronic_polarisability_Å3_per_formula_unit": 14.5, "electronic_permittivity_tensor": [[5.62, 0, -0.19], [0, 5.71, 0], [-0.19, 0, 5.63]], "born_charges_e": [{"site": "Gd1", "mean": 4.03, "tensor": [[4.0, 0.23, -0.25], [0.18, 4.0, -0.09], [-0.14, -0.05, 4.1]]}, {"site": "Gd2", "mean": 3.9, "tensor": [[3.88, -0.02, -0.07], [0.14, 4.13, -0.01], [-0.1, -0.07, 3.69]]}, {"site": "O", "mean": -2.93, "tensor": [[-3.0, 0.18, 0.04], [0.21, -2.98, 0.09], [-0.04, 0.09, -2.81]]}, {"site": "S1", "mean": -2.53, "tensor": [[-2.56, -0.18, 0.37], [-0.19, -2.45, -0.19], [0.28, -0.19, -2.59]]}, {"site": "S2", "mean": -2.47, "tensor": [[-2.33, -0.21, -0.09], [-0.12, -2.69, 0.19], [-0.01, 0.35, -2.39]]}]}, "ground_state": {"method": "r²SCAN", "program": "dft", "energy_above_hull_meV_per_atom": 4, "magnetic_order": "antiferromagnetic", "kind_of_order_is_decided_in_this_method": false}, "notes_on_the_results": {"notes": ["Those differ slightly, which adds to the error of any difference between the runs, and can by itself fail a check.", "The field's k-mesh was a little too coarse. So HSE06's response is corrected by half of the change that PBEsol shows from that mesh to a converged one, since HSE06's electronic permittivity changed by about that share in our tests. Uncorrected, the mean electronic permittivity is 5.60.", "The remaining notes are on the crystal's structure and ground state.", "The magnetic order is undecided, since the lowest states are too close to rank with confidence."]}, "run_times": {"this_property": ["HSE06 single point (40 atoms, 9 k-points, spin-polarised): 69 s on 16 vCPUs (AMD EPYC).", "HSE06 DFPT permittivity and Born charges with their ground state (40 atoms, 9 k-points, spin-polarised): 81 min on 32 vCPUs (Intel Xeon).", "PBEsol single point (40 atoms, 12 k-points, spin-polarised): 29 s on 4 vCPUs (AMD EPYC).", "PBEsol single point (40 atoms, 60 k-points, spin-polarised): 20 s on 16 vCPUs (AMD EPYC).", "PBEsol single point with band energies, 2 runs (40 atoms, 60 k-points, spin-polarised): 54 s (bands at 21 k-points) and 67 s (bands at 41 k-points) on 16 vCPUs (Intel Xeon).", "PBEsol DFPT permittivity and Born charges with their ground state (40 atoms, 9 k-points, spin-polarised): 17 min on 16 vCPUs (Intel Xeon).", "PBEsol DFPT permittivity and Born charges with their ground state (40 atoms, 24 k-points, further k-points of its own for the field's response, spin-polarised): 2.7 min on 16 vCPUs (AMD EPYC).", "Together these used 49 vCPU-hours."]}}